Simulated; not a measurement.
{"formula": "Y2Pd3CuSi4", "space_group": "P-4m2", "property": "plasma frequency and Fermi velocity", "method": {"name": "r²SCAN", "program": "The DFT code and BoltzTraP2 26.3.1", "known_error": "In our tests on 28 metals, its plasma frequencies missed the measured ones by 13% in the median and were mostly too high, most of all in the magnets Fe and FeSn, at 1.7 and 2.6 times the measured."}, "notes": ["BoltzTraP2 interpolated the bands from 312 irreducible k-points. The sums over the Fermi surface are at 300 K, without spin–orbit coupling. The plasma frequency is Drude's, unscreened. All electrons are taken to have one mean free path λ, which isn't calculated. Correlations that make electrons heavier are left out."], "values": {"plasma_frequency_eV": 5.35, "rms_fermi_velocity_1e5_m_per_s": 7.65, "resistivity_times_mean_free_path_1e-16_ohm_m2": 13.3, "lowest_plasma_frequency_eV": 4.46, "highest_plasma_frequency_eV": 5.75, "resistivity_times_mean_free_path_along_best_axis_1e-16_ohm_m2": 11.4, "resistivity_times_mean_free_path_along_worst_axis_1e-16_ohm_m2": 19.8}, "structure": {"cell": {"a": 4.101, "c": 9.986}, "sites": [["Y", "2g", 0, 0.5, 0.2463], ["Pd", "1a", 0, 0, 0], ["Pd", "2g", 0, 0.5, 0.6273], ["Cu", "1b", 0.5, 0.5, 0], ["Si", "1c", 0.5, 0.5, 0.5], ["Si", "1d", 0, 0, 0.5], ["Si", "2g", 0, 0.5, 0.8685]], "relaxed_in": "r²SCAN", "starting_structure": "a calculated one from the Alexandria database"}, "ground_state": {"method": "r²SCAN", "program": "dft", "energy_above_hull_meV_per_atom": 61, "magnetic_order": "none"}, "notes_on_the_results": {"notes": ["The plasma frequency is 5.75 eV in the ab plane and 4.46 along c, with a root mean square of 5.35. On their own k-mesh, these sums have 0.32 states per eV and atom at the Fermi level.", "The resistivity times λ is 11.4 × 10⁻¹⁶ Ω m² in the ab plane and 19.8 along c, with a harmonic mean of 13.3."]}, "run_times": {"this_property": ["r²SCAN single point with band energies (10 atoms, 256 k-points, bands at 56 k-points): 17 s on 4 vCPUs (AMD EPYC).", "r²SCAN single point with band energies, 4 runs (10 atoms, 256 k-points): from 11 s (bands at 135 k-points) to 25 s (bands at 320 k-points) on 16 vCPUs, summing to 68 s.", "BoltzTraP2, band interpolation and Boltzmann transport, 3 runs (10 atoms, 6 bands): from 6 s (56 irreducible k-points) to 7 s (312 irreducible k-points) on 4 vCPUs (AMD EPYC), summing to 20 s.", "Together these used 21 vCPU-minutes."]}}